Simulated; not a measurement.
{"formula": "Fe3B7O13Cl", "space_group": "R3c", "property": "band gap", "method": {"name": "HSE06, without phonons or spin–orbit coupling", "program": "dft", "known_error": "In our tests on 44 magnetic insulators of 3d metals, HSE06 missed the measured gap, mostly an edge of absorption, by 0.7 eV on average, and was usually too wide."}, "notes": ["Excitations within a partly filled d shell can absorb light far below this gap.", "Coordinates of k are in the reciprocal axes of the conventional cell.", "The remaining notes are on the crystal's structure and ground state.", "r²SCAN+U can choose the wrong magnetic order, or give one to a crystal that really has none.", "With a U, an order of the d orbitals can distort a crystal far more than it really does."], "caution": "The crystal's structure or ground state is in some doubt; see the notes after the results.", "structure": {"cell": {"a": 8.64, "c": 21.052}, "sites": [["Fe", "18b", 0.0382, 0.5184, 0], ["B", "6a", 0, 0, 0.1095], ["B", "18b", 0.0051, 0.501, 0.2558], ["B", "18b", 0.0997, 0.2023, 0.4773], ["O", "6a", 0, 0, 0.493], ["O", "18b", 0.0009, 0.1592, 0.6121], ["O", "18b", 0.0231, 0.2246, 0.9185], ["O", "18b", 0.0304, 0.4443, 0.6943], ["O", "18b", 0.0752, 0.3786, 0.1354], ["Cl", "6a", 0, 0, 0.2738]], "relaxed_in": "r²SCAN+U (U = 2.5 eV on Fe)", "starting_structure": "a calculated one from the Materials Cloud three-dimensional crystals database, as copied in the data set Massive Atomic Diversity"}, "values": {"band_gap_eV": 4.13, "gap_type": "direct", "valence_top_at": "Γ", "conduction_bottom_at": "Γ", "least_direct_gap_eV": 4.13, "sizes_of_the_largest_moments_within_atomic_spheres_μB": {"Fe": 3.42}}, "ground_state": {"method": "r²SCAN+U", "program": "dft", "energy_above_hull_meV_per_atom": 0, "band_gap_eV": 3.42, "magnetic_order": "antiferromagnetic"}, "notes_on_the_results": {"notes": ["The valence bands are as high at the zone-boundary point k = (0.5, 0, 0.5), to within 0.01 eV.", "The remaining notes are on the crystal's structure and ground state.", "The crystal's relaxation moved far from the starting structure.", "The crystal's relaxation began in space group F-43c with 48 atoms in the primitive cell, and didn't keep that symmetry."]}, "run_times": {"this_property": ["HSE06 single point with band energies (48 atoms, 16 k-points, bands at 2 k-points, spin-polarised): 2.8 min on 16 vCPUs (AMD EPYC)."]}}